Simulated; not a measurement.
{"formula": "CsMnZrSe3", "space_group": "Cmcm", "property": "electric field gradients and quadrupole couplings", "method": {"name": "r²SCAN+rVV10", "program": "dft", "known_error": "In our tests on 74 crystals, none a known magnet or with a U, 83 quadrupole couplings lay typically 10% from the measured ones, but small ones can be far off, and in four salts with nearly degenerate d orbitals Fe's Mössbauer splittings were mostly 1.6 to 3 times too large."}, "notes": ["The gradients are for atoms at rest. Vzz is the tensor's principal value of largest size. A coupling is the size of eQVzz/h, for the isotope's tabulated quadrupole moment Q (Stone, IAEA, INDC(NDS)-0833, 2021). A site's number counts its element's sites in the structure's order.", "The gradients are those of the magnetic state, whose order, uneven filling of the orbitals or slight distortion can give a site a gradient or an asymmetry that the structure's symmetry forbids. Where it makes a site's atoms differ, the largest is given. An NQR line leaves out the hyperfine field of that order, which would split it.", "The remaining notes are on the crystal's structure and ground state.", "Without a U, r²SCAN+rVV10 can turn an insulating sulfide or selenide with moments into a metal, as r²SCAN did GaV₄S₈ in our tests, though most such metals had no gap in HSE06 either.", "r²SCAN+rVV10 can give a metal moments that are too large, or that the real one lacks, and can choose the wrong order."], "caution": "Some of these results are doubtful; see the notes after them.", "values": {"sites": {"Cs": {"Vzz_1e21_V_per_m2": 8.11, "asymmetry": 0.39, "isotope": "133Cs", "quadrupole_coupling_size_MHz": 0.673, "highest_NQR_line_MHz": 0.142}, "Mn": {"Vzz_1e21_V_per_m2": -3.23, "asymmetry": 0.1, "Vzz_axis": "along c", "isotope": "55Mn", "quadrupole_coupling_size_MHz": 25.8, "highest_NQR_line_MHz": 7.72}, "Zr": {"Vzz_1e21_V_per_m2": 1.7, "asymmetry": 0.17, "isotope": "91Zr", "quadrupole_coupling_size_MHz": 7.24, "highest_NQR_line_MHz": 2.16}, "Se1": {"Vzz_1e21_V_per_m2": 1.31, "asymmetry": 0.56}, "Se2": {"Vzz_1e21_V_per_m2": -2.08, "asymmetry": 0.24}}}, "structure": {"cell": {"a": 3.969, "b": 15.981, "c": 10.381}, "sites": [["Cs", "4c", 0, 0.2577, 0.25], ["Mn", "4c", 0, 0.538, 0.25], ["Zr", "4a", 0, 0, 0], ["Se", "4c", 0, 0.9431, 0.25], ["Se", "8f", 0, 0.3834, 0.5467]], "relaxed_in": "r²SCAN+rVV10", "starting_structure": "a calculated one from the Open Quantum Materials Database"}, "ground_state": {"method": "r²SCAN+rVV10", "program": "dft", "energy_above_hull_meV_per_atom": 20, "magnetic_order": "ferrimagnetic", "kind_of_order_is_decided_in_this_method": false}, "notes_on_the_results": {"notes": ["By Löwdin's projections, Mn's d orbitals hold 5.53 electrons, and dxy + dx²−y² − (dxz + dyz)/2 − dz² is −0.10, with z along the axis of Vzz. These counts move charge from anions to cations, so they compare only between sites with like neighbours, and to about 0.03 electron. A positive imbalance makes Vzz more positive, but uneven p orbitals, which aren't counted, often outweigh it.", "At Cs, Zr, Se1 and Se2, a coarser mesh of k-points may change the gradient by up to a quarter, or by 0.04 × 10²¹ V/m² where it is small.", "The remaining notes are on the crystal's structure and ground state.", "The magnetic order is undecided, since the lowest states are too close to rank with confidence."]}, "run_times": {"this_property": ["r²SCAN+rVV10 single point with electric field gradients, 2 runs (12 atoms, spin-polarised): 31 s (375 k-points) and 93 s (640 k-points) on 16 vCPUs.", "r²SCAN+rVV10 single point (12 atoms, 320 k-points, spin-polarised): 1.7 min on 16 vCPUs (Intel Xeon).", "Together these used 61 vCPU-minutes."]}}